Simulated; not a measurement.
{"formula": "Nd2O2Te", "space_group": "I4/mmm", "property": "orbital make-up of the electronic states", "method": {"name": "r²SCAN, with Löwdin's projections of the states", "program": "our DFT code", "known_error": "In our tests on 61 crystals, our DFT code and VASP agreed within 0.05 eV on a centre and 1 point on a share nine times in ten, but another choice of orbitals often changes a share by 10 to 60% of itself, and typically moves a centre by 0.1 eV, or by 0.3 for an early metal's d and 0.7 for a metal's p."}, "notes": ["Our DFT code projects the states on free atoms' orbitals, made orthogonal by Löwdin's method, and our own script averages over energy, so counts and shares are approximate.", "A shell's centre is the mean energy of the middle 80% of its filled states, over all its element's atoms, and its marks are the means around their 10% and 90% points. Its count includes its share of the bonds, so a formally empty shell has one too.", "What a shell has below the lowest energy that is counted, as in the 2s bands of N, O and F, is left out, so its count can be short.", "Energies are from the valence-band top, and states are counted down to −12 eV, or −17 for Te 5s. A shell may have gaps between its marks, so its centre is a mean and needn't be a level. Weight in a distant band can pull a mark far out, and the centre too.", "The shares of the highest filled and the lowest empty state are means over any states that are degenerate with them. Those within 0.3 eV can differ, since a flatter band nearby can outweigh that state.", "The rest of the states lies in shells that aren't named, such as most elements' outer s, or in no orbital, as between the atoms. Most metals' empty p shells aren't projected on, so their neighbours' counts and shares take in part of that weight.", "The d shell of Nd is wide enough to take in part of the neighbours' states, so its weight in the filled states can be too high.", "These states are calculated without spin–orbit coupling, which would split Te 5p.", "The remaining notes are on the crystal's structure and ground state.", "Nd is calculated as trivalent, with its 4f electrons held in the core, so their moment and levels are left out. Its PAW file is pslibrary's, regenerated with an added f projector that was set by agreement with VASP.", "The gap in r²SCAN is typically 20 to 30% too narrow, by our tests.", "With spin–orbit coupling a gap in r²SCAN is usually too narrow, so it needn't be nearer the real one than the gap without.", "The ground state's values with spin–orbit coupling are our DFT code's without it, plus the changes that VASP finds in r²SCAN, since our DFT code can't add it with our PAW files that hold 4f electrons in the core."], "caution": "The crystal's structure or ground state is in some doubt; see the notes after the results.", "values": {"filled_shells": {"Nd 5d": {"electrons_per_atom": 1.4, "centre_eV": -3.57, "lower_mark_eV": -5.6, "upper_mark_eV": -1.5}, "O 2p": {"electrons_per_atom": 4.8, "centre_eV": -3.51, "lower_mark_eV": -4.3, "upper_mark_eV": -2.3}, "Te 5s": {"electrons_per_atom": 1.7, "centre_eV": -10.17, "lower_mark_eV": -10.5, "upper_mark_eV": -9.4}, "Te 5p": {"electrons_per_atom": 4.8, "centre_eV": -1.63, "lower_mark_eV": -3.2, "upper_mark_eV": -0.4}}, "shares_within_0.3_eV_of_the_valence_band_top_percent": {"Te 5p": 82, "Nd 5d": 11, "O 2p": 5, "the rest": 1}, "shares_within_0.3_eV_of_the_conduction_band_bottom_percent": {"Nd 5d": 73, "O 2p": 4, "Te 5p": 1, "the rest": 22}, "shares_of_the_highest_filled_state_percent": {"Te 5p": 84, "Nd 5d": 9, "O 2p": 6, "the rest": 1}, "shares_of_the_lowest_empty_state_percent": {"Nd 5d": 68, "O 2p": 5, "the rest": 26}}, "structure": {"cell": {"a": 4.061, "c": 12.943}, "sites": [["Nd", "4e", 0, 0, 0.34], ["O", "4d", 0, 0.5, 0.25], ["Te", "2a", 0, 0, 0]], "relaxed_in": "r²SCAN", "starting_structure": "a measured one from the Crystallography Open Database"}, "ground_state": {"method": "r²SCAN", "program": "our DFT code", "energy_above_hull_meV_per_atom": 0, "magnetic_order_without_4f_moments": "none"}, "notes_on_the_results": {"notes": ["The remaining notes are on the crystal's structure and ground state.", "The ground state's band edges weren't searched for again with spin–orbit coupling, so its gap with that may be too wide."]}, "run_times": {"this_property": ["Our DFT code, r²SCAN single point with density of states (5 atoms, 7×7×7 k-mesh, 14×14×14 k-mesh for the density of states): 16 s on 4 vCPUs (AMD EPYC)."]}}